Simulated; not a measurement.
{"formula": "SrCaRu", "space_group": "C2/m", "property": "orbital make-up of the electronic states", "method": {"name": "r²SCAN+rVV10, with Löwdin's projections of the states", "program": "our DFT code", "known_error": "In our tests on 61 crystals, our DFT code and VASP agreed within 0.05 eV on a centre and 1 point on a share nine times in ten, but another choice of orbitals often changes a share by 10 to 60% of itself, and typically moves a centre by 0.1 eV, or by 0.3 for an early metal's d and 0.7 for a metal's p."}, "notes": ["Our DFT code projects the states on free atoms' orbitals, made orthogonal by Löwdin's method, and our own script averages over energy, so counts and shares are approximate.", "A shell's centre is the mean energy of the middle 80% of its filled states, over all its element's atoms, and its marks are the means around their 10% and 90% points. Its count includes its share of the bonds, so a formally empty shell has one too.", "Energies are from the Fermi level, and states are counted down to −12 eV. A shell may have gaps between its marks, so its centre is a mean and needn't be a level. Weight in a distant band can pull a mark far out, and the centre too.", "Densities of states are of both spins, and are converged to about 5%, except beside narrow peaks and in dips. Those at the Fermi level are averaged over about 0.1 eV, so beside a steep edge they take in its tail.", "The rest of the states lies in shells that aren't named, such as most elements' outer s, or in no orbital, as between the atoms. Most metals' empty p shells aren't projected on, so their neighbours' counts and shares take in part of that weight.", "The empty d shells of Sr and Ca are projected on for the shares, and not for the counts.", "The d shells of Sr and Ca are wide enough to take in part of the neighbours' states, so their weight at the Fermi level can be too high."], "structure": {"cell": {"a": 15.949, "b": 4.244, "c": 6.131, "beta": 103.46}, "sites": [["Sr", "4i", 0.1551, 0, 0.3318], ["Ca", "4i", 0.4108, 0, 0.1963], ["Ru", "4i", 0.2386, 0, 0.9174]], "relaxed_in": "r²SCAN+rVV10", "starting_structure": "a calculated one from the Alexandria database"}, "values": {"filled_shells": {"Ru 4d": {"electrons_per_atom": 7.7, "centre_eV": -2.17, "lower_mark_eV": -3.8, "upper_mark_eV": -0.6}}, "states_at_the_fermi_level_per_eV_per_atom": 0.76, "mean_states_per_eV_per_atom_in_ranges_from_the_fermi_level": {"−1.5 to 0 eV": 1.03, "−0.3 to 0 eV": 0.8, "0 to 0.3 eV": 0.81, "0 to 1.5 eV": 0.92}, "shares_at_the_fermi_level_percent": {"Ru 4d": 36, "Sr 4d": 24, "Ca 3d": 17, "the rest": 23}, "states_at_the_fermi_level_per_eV_per_atom_of_its_element": {"Sr 4d": 0.55, "Ca 3d": 0.39, "Ru 4d": 0.82}}, "ground_state": {"method": "r²SCAN+rVV10", "program": "our DFT code", "energy_above_hull_meV_per_atom": 107, "magnetic_order": "none"}, "notes_on_the_results": {"notes": ["Within 1.5 eV of the Fermi level the density of states, per eV and atom and averaged over about 0.1 eV, is highest (1.48) at the lower end of that range. Within 1.5 eV of the Fermi level it is lowest (0.55) at +1.40 eV."]}, "run_times": {"this_property": ["Our DFT code, r²SCAN+rVV10 single point with density of states, 2 runs (6 atoms, 486 k-points, 2,816-point k-mesh for the density of states): 37 to 50 s each on 16 vCPUs (AMD EPYC).", "Of these, the runs added for the analysis of the shells (methods run: r²SCAN+rVV10) used 13 vCPU-minutes.", "Of these, the runs added for the analysis of the Fermi level (methods run: r²SCAN+rVV10) used 9.9 vCPU-minutes.", "A calculation may also rest on runs that weren't added for it."]}}